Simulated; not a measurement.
{"formula": "RhAgZn2", "space_group": "P4/mmm", "property": "optical response and colour of a metal", "method": {"name": "r²SCAN", "program": "dft", "known_error": "In our tests on 21 metals, its reflectance near 633 nm missed the measured one by 4 percentage points in the median, but by 19 to 28 in copper, TiN and AuAl₂, and in an earlier test by 38 in VN."}, "notes": ["The spectrum is that of independent particles, without local fields or spin–orbit coupling. The free electrons' damping isn't calculated, but taken as 0.1 eV. The transitions between bands are smeared by 0.1 eV, and their lifetimes, which would smooth peaks and dips, are left out.", "A reflectance is a flat surface's at normal incidence, and the colour is that of its mirror reflection in daylight. They and ε are means over polarisations. The film is free-standing and has that mean ε, and the sunlight is AM1.5G. The sphere is far smaller than the wavelength, and a value for a range is a mean over photon energy.", "r²SCAN puts the filled d bands of Ag too high, so any transitions from them begin too low, in a true metal by some tenths of an eV.", "The lowest plasmon is taken as the first energy at which ε₁ rises through zero with an ε₂ under 2, or under 5 if that zero is sharp."], "structure": {"cell": {"a": 3.014, "c": 6.335}, "sites": [["Rh", "1a", 0, 0, 0], ["Ag", "1b", 0, 0, 0.5], ["Zn", "2h", 0.5, 0.5, 0.227]], "relaxed_in": "r²SCAN", "starting_structure": "a calculated one from the Alexandria database"}, "values": {"unscreened_plasma_energy_of_free_electrons_eV": 6.6, "least_unscreened_plasma_energy_over_polarisations_eV": 6.12, "polarisation_of_plasmon_and_onset": "along c", "lowest_plasmon_eV": null, "interband_onset_eV": null, "reflectance_percent": {"450 nm": 50, "550 nm": 61, "633 nm": 59, "650 nm": 59}, "permittivity_at_633_nm": {"ε1": -4.7, "ε2": 17}, "interband_ε2": {"0.5 eV": 15, "0.75 eV": 12, "1 eV": 13, "1.25 eV": 17, "1.5 eV": 17, "2 eV": 17, "3 eV": 7.1, "5 eV": 6.2}, "plasmonic_quality_−ε1/ε2_at_633_nm": 0.27, "colour_CIELAB": {"L*": 81, "a*": -2, "b*": 8, "C*": 8}, "sunlight_absorbed_by_an_opaque_piece_percent": 36, "daylight_through_a_10_nm_film_percent": 29, "width_of_hyperbolic_range_eV": 0.0, "absorption_of_a_small_sphere_in_water_um2_per_um3": {"400 to 700 nm": 25, "700 to 1350 nm": 5.8}, "mean_interband_ε2_from_800_to_2500_nm": 15}, "ground_state": {"method": "r²SCAN", "program": "dft", "energy_above_hull_meV_per_atom": 36, "magnetic_order": "none"}, "notes_on_the_results": {"notes": ["The free electrons' plasma energy is 6.60 eV (6.1 across c and 7.5 along c). The plasmon is given for light polarised along c, where the crystal conducts best. That polarisation's ε₁ first rises through zero at 2.99 eV, but with an ε₂ of 7.7 that is too damped to count as a plasmon. That polarisation has no plasmon up to 24 eV.", "Up to 8 eV, the mean ε₂ of the transitions between bands has local peaks of 17 at 1.4 eV and 9.7 at 4.2 eV. For light polarised along c, the ε₂ of the transitions between bands is already over 1 at 0.3 eV, the lowest energy that is looked at, so no onset is given.", "At 633 nm, depending on the polarisation, it reflects 58% across c and 60% along c, a contrast of 2 points.", "Between 0.5 and 5 eV, a small sphere of it in water absorbs with its most prominent peak at 3.20 eV, where its cross-section for each volume is 47 μm² per μm³ and ε is −1.9 + 5.8i for the polarisation that absorbs most. By 5 eV that cross-section has risen further, to 73. The sphere's plasmon needs ε₁ near −3.5 and a small ε₂.", "From 5.01 eV to 5.76 eV, ε₁ is negative for one polarisation and positive for another, and that is the widest of several such stretches. But to count as hyperbolic it has to be larger in size than ε₂ in both, and no such range is 0.05 eV wide. Within that stretch it comes nearest at 5.24 eV, where ε is 0.49 + 6.6i across c and −2.3 + 4.6i along c."]}, "run_times": {"this_property": ["r²SCAN single point with independent-particle optics (4 atoms, 980 k-points, 245-point k-mesh for the optics, 55 bands, k·p interpolation between the k-points): 26 s on 4 vCPUs (AMD EPYC)."]}}